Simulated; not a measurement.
{"formula": "Hf3AsP2", "space_group": "P6_3/mmc", "property": "Bader charges", "method": {"name": "r²SCAN, with Bader's analysis of the density", "program": "our DFT code", "known_error": "In our tests on over 100 crystals, our DFT code's and VASP's mean charges of an element differed by 0.01 e in the median, and by about 0.3 e at most, in perchlorates, where our DFT code's match a calculation with all the electrons."}, "notes": ["A Bader charge is not an oxidation state: in a salt it's usually smaller, and in an alloy it also counts how the atoms share the space.", "Our own script averages the atoms' charges, and gives any maximum of the density on a bond between two like atoms of a non-metal or metalloid to those atoms.", "Electrons between the atoms, as in an electride, count as an atom's unless the density has a maximum there.", "The values leave out spin–orbit coupling."], "structure": {"cell": {"a": 3.728, "c": 18.386}, "sites": [["Hf", "2a", 0, 0, 0], ["Hf", "4f", "1/3", "2/3", 0.1575], ["As", "2b", 0, 0, 0.25], ["P", "4f", "1/3", "2/3", 0.5807]], "relaxed_in": "r²SCAN", "starting_structure": "a calculated one from the Alexandria database"}, "values": {"mean_charges_e": {"Hf": 1.75, "As": -1.54, "P": -1.85}, "mean_basin_volumes_Å3": {"Hf": 13.5, "As": 25.1, "P": 22.5}}, "ground_state": {"method": "r²SCAN", "program": "our DFT code", "energy_above_hull_meV_per_atom": 53, "magnetic_order": "none"}, "run_times": {"this_property": ["Our DFT code, r²SCAN single point with Bader charges (12 atoms, 507 k-points): 58 s on 4 vCPUs (Intel Xeon)."]}}